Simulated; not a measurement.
{"formula": "AuSbSe", "space_group": "Pmn2_1", "property": "plasma frequency and Fermi velocity", "method": {"name": "r²SCAN+rVV10", "program": "The DFT code and BoltzTraP2 26.3.1", "known_error": "In our tests on 28 metals, its plasma frequencies missed the measured ones by 13% in the median and were mostly too high, most of all in the magnets Fe and FeSn, at 1.7 and 2.6 times the measured."}, "notes": ["BoltzTraP2 interpolated the bands from 230 irreducible k-points. The sums over the Fermi surface are at 300 K, without spin–orbit coupling. The plasma frequency is Drude's, unscreened. All electrons are taken to have one mean free path λ, which isn't calculated. Correlations that make electrons heavier are left out."], "caution": "The crystal's structure or ground state is in some doubt; see the notes after the results.", "values": {"plasma_frequency_eV": 2.82, "rms_fermi_velocity_1e5_m_per_s": 6.44, "resistivity_times_mean_free_path_1e-16_ohm_m2": 41.3, "lowest_plasma_frequency_eV": 2.36, "highest_plasma_frequency_eV": 3.09, "resistivity_times_mean_free_path_along_best_axis_1e-16_ohm_m2": 37.4, "resistivity_times_mean_free_path_along_worst_axis_1e-16_ohm_m2": 51.9}, "structure": {"cell": {"a": 3.953, "b": 5.018, "c": 7.748}, "sites": [["Au", "2a", 0, 0.2385, 0], ["Sb", "2a", 0, 0.0562, 0.3669], ["Se", "2a", 0, 0.4461, 0.5883]], "relaxed_in": "r²SCAN+rVV10", "starting_structure": "a calculated one from the Alexandria database"}, "ground_state": {"method": "r²SCAN+rVV10", "program": "dft", "energy_above_hull_meV_per_atom": 57, "magnetic_order": "none"}, "notes_on_the_results": {"notes": ["The plasma frequency is 3.09 eV along a, 2.97 along c and 2.36 along b, with a root mean square of 2.82. On their own k-mesh, these sums have 0.19 states per eV and atom at the Fermi level.", "The resistivity times λ is 37.4 × 10⁻¹⁶ Ω m² along a, 37.5 along c and 51.9 along b, with a harmonic mean of 41.3.", "The remaining notes are on the crystal's structure and ground state.", "Another structure of this formula, one built by analogy with a form of AuSbTe, in space group C2/c, lies 56 meV per atom below the crystal."]}, "run_times": {"this_property": ["r²SCAN+rVV10 single point with band energies (6 atoms, 288 k-points, bands at 96 k-points): 44 s on 4 vCPUs (Intel Xeon).", "r²SCAN+rVV10 single point with band energies, 2 runs (6 atoms, 288 k-points): 11 s (bands at 230 k-points) and 20 s (bands at 320 k-points) on 16 vCPUs (Intel Xeon).", "BoltzTraP2, band interpolation and Boltzmann transport, 2 runs (6 atoms, 4 bands): 5 s (96 irreducible k-points) and 6 s (230 irreducible k-points) on 4 vCPUs (AMD EPYC).", "Together these used 12 vCPU-minutes."]}}